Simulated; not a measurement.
{"formula": "Sc5Ga", "space_group": "Cmmm", "property": "relaxed structure and formation energy", "method": {"name": "r²SCAN", "program": "dft", "known_error": "On alloys and other crystals with few anions or none in our tests, it missed measured formation enthalpies by 0.05 eV per atom and volumes by 1.5% on average. Its competing phases and elements may have used any of our builds. Put on one zero, their energies agreed within 0.13 meV per atom in nine of ten, but about one magnetic run in fifty ended in another state."}, "notes": ["A learned potential took the relaxation's first steps, and DFT finished it. No distortion of lower symmetry was looked for, except any that an order of spins or orbitals brings, so the crystal may be unstable against one.", "The hull is built from a list of measured and predicted phases of these elements, in the same method. Most of those were relaxed by a learned potential and then loosely by DFT, which in a few left the potential's cell as it was.", "In our tests the cohesive energies of 22 transition metals missed by 0.4 eV per atom on average, and a compound carries its elements' errors in proportion.", "The states at the Fermi level are averaged over about 0.1 eV.", "A label such as Sc1 counts that element's sites, in the structure's order.", "The formation energy is relative to hcp Sc (ferromagnetic in r²SCAN, unlike the real metal; the moments lower that metal by about 40 meV per Sc atom) and α-Ga.", "Our list of phases has no other structure of this formula, so none was compared."], "caution": "Some of these results are doubtful; see the notes after them.", "values": {"formation_energy_eV_per_atom": -0.194, "energy_above_hull_meV_per_atom": 78, "cohesive_energy_eV_per_atom": 4.02, "band_gap_eV": 0.0, "states_at_fermi_level_per_eV_per_atom": 0.55, "unenhanced_sommerfeld_coefficient_mJ_per_K2_per_mol_of_atoms": 1.29, "density_g_per_cm3": 3.62, "volume_Å3_per_atom": 22.5, "magnetic_order": "antiferromagnetic", "kind_of_order_is_decided_in_this_method": true, "net_moment_μB_per_formula_unit": 0.0, "dimensions_of_bonding": 3, "is_polar": false, "nearest_neighbours_Å": {"Sc–Sc": 3.09, "Sc–Ga": 3.1}, "neighbours": {"Sc1": "8 Sc (4 at 3.09 and 4 at 3.17 Å) and 4 Ga at 3.13 Å [cuboctahedron]", "Sc2": "10 Sc at 3.13 to 3.31 Å and 2 Ga at 3.17 Å [cuboctahedron]", "Sc3": "10 Sc at 3.09 to 3.39 Å and 2 Ga at 3.10 Å [cuboctahedron]", "Ga": "12 Sc (4 at 3.10, 4 at 3.13 and 4 at 3.17 Å) [cuboctahedron]"}, "lowest_mixture_of_other_formulas": [{"formula": "Sc2Ga", "space_group": "P6_3/mmc", "share_of_atoms": 0.5, "formation_energy_eV_per_atom": -0.543, "structure_is_by_analogy": true}, {"formula": "Sc", "share_of_atoms": 0.5}], "energy_above_that_mixture_meV_per_atom": 78}, "structure": {"cell": {"a": 4.429, "b": 13.783, "c": 4.422}, "sites": [["Sc", "2a", 0, 0, 0], ["Sc", "4i", 0, 0.3354, 0], ["Sc", "4j", 0, 0.1569, 0.5], ["Ga", "2c", 0.5, 0, 0.5]], "relaxed_in": "r²SCAN", "before_relaxation": {"source": "a calculated one from the Alexandria database", "space_group": "Cmmm", "cell": {"a": 4.405, "b": 13.71, "c": 4.427}, "sites": [["Sc", "2a", 0, 0, 0], ["Sc", "4i", 0, 0.3328, 0], ["Sc", "4j", 0, 0.1582, 0.5], ["Ga", "2c", 0.5, 0, 0.5]]}}, "notes_on_the_results": {"notes": ["The relaxed crystal is itself among the listed phases, one from Alexandria.", "DFT often gives a metal weak moments that the real one lacks, so this one's may not be real.", "In its magnetic order, a distortion shifts atoms by up to 0.03 Å, which is averaged out in the structure that is given."]}, "run_times": {"relaxation_and_ground_state": ["The learned potential PET-MAD, first guess at the structure, which DFT may not use (6 atoms): 16 s on 4 vCPUs (AMD EPYC).", "r²SCAN single point, 25 runs: from 8 s (6 atoms, 240 k-points, light settings) to 38 s (6 atoms, 672 k-points, spin-polarised) on 4 vCPUs (AMD EPYC), summing to 8.6 min.", "r²SCAN single point, 14 runs (spin-polarised): from 8 s (12 atoms, 120 k-points, light settings) to 37 s (12 atoms, 144 k-points, light settings) on 16 vCPUs, summing to 3.9 min.", "r²SCAN relaxation, 5 runs (spin-polarised): from 14 s (6 atoms, 270 k-points, 5 steps) to 38 s (12 atoms, 144 k-points, 5 steps) on 16 vCPUs (AMD EPYC), summing to 2.2 min.", "r²SCAN single point with band energies (12 atoms, 384 k-points, bands at 166 k-points, spin-polarised): 48 s on 16 vCPUs (AMD EPYC).", "Together these used 2.4 vCPU-hours."]}}